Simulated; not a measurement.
{"step": "HI* → H* + I*", "face": "Mo(110)", "about": "Part of a network of reactions for the thermal atomic layer deposition of Mo on itself. The slab was cut from the crystal at rev-vdW-DF2's lattice (a = 3.149 Å), and is 6.7 Å thick, with its lowest 50% of atoms held. In rev-vdW-DF2's tests of this slab with Cl, CO and an adatom, a finer k-mesh than the energies' moved an energy of adsorption by up to 0.03 eV (1.5%), a wider cell (where the site was the same) by 0.02 eV (0.8%), and more held layers by 0.02 eV (0.9%), where the percentages are of those energies' mean size. ", "method": "Plane-wave PAW DFT in our DFT code. rev-vdW-DF2 made the structures and vibrations, from starts that learned potentials proposed, and r²SCAN+rVV10, optB88-vdW and RPBE are single points on those structures. optB88-vdW is close kin to rev-vdW-DF2, so their agreement shows little, and RPBE has no dispersion, so it binds large fragments too weakly. A star marks what is adsorbed. Each fragment is alone in its cell on a clean face, where a film that grows is crowded and rough. Energies are electronic, with no zero-point energy unless they say so. The slab is Mo64, with its lowest 32 atoms held, in a cell of 1.12 nm² by 25 Å, with a dipole correction. Its k-mesh is 2×2 shifted for structures and 3×3 for energies, which are extrapolated from a Gaussian smearing of 0.2 eV. Each energy had a search for lower electronic states. rev-vdW-DF2's also tested for a magnet, and the other methods have spin only where it found one. Wavenumbers are with the slab held still, so by the reduced mass the stretch of a bond to one of its atoms is too low, by up to about half where that atom is much the lighter. Reactants and products are each at their lowest found, and apart, from runs that aren't among those timed here. Free molecules and solids were relaxed in rev-vdW-DF2 too, in cells and meshes of their own, and each method has one cutoff for them and the slab. Atoms count as bonded within 1.22 times the sum of their covalent radii plus 0.1 Å, and hollows of different stacking aren't told apart.", "search": "The learned potential PET-MAD began 18 scans and 40 guesses with the bonds half made, and refined the lowest, which it also tried at 24 other places. Another learned potential climbed from 32 copies of the lowest tops. DFT tried 3 of the lowest paths, and a lower one may exist. Moves between sites and conformers are taken to be faster than the step. One calculator jumped between all these structures, which is the likely cause of any warning on its trajectory's energy.", "known_errors": ["Against 15 barriers of small molecules on Ru, Rh, Ir and NiAl, derived from measurements (three are those of functionals that match molecular beams, one of them RPBE), the mean absolute error was 0.41 eV (46% of the mean size) in rev-vdW-DF2, 0.50 (55%) in r²SCAN+rVV10, 0.35 (39%) in optB88-vdW and 0.16 (18%) in RPBE. On average rev-vdW-DF2 put the 7 from the gas 0.56 eV (77%) too low, the 5 splittings on the surface 0.29 eV (31%) too low and the 3 recombinations 0.28 eV (22%) too high. In rev-vdW-DF2, 29 differences between them of over 0.2 eV (0.87 on average) were 58% off, and 86% had the right sign. So rev-vdW-DF2 missed our pass mark (0.2 eV and 25%, with differences under 50% off and 85% right in sign). RPBE met it. Trends between faces are barely tested. No measured case had a halogen, a precursor or a large ligand, or was on Mo or a silicide.", "A random 162 steps were searched again on PET-MAD alone, about three times as hard and from another seed. In rev-vdW-DF2 its top was over 0.1 eV lower (about 14% of a typical barrier) in 24, and that much higher in 11. Only 10 of the lower ones were converged saddles that lead to the products, and those were at most 0.5 eV lower.", "As a test of the program alone, VASP made r²SCAN+rVV10 single points on the same structures for 1099 steps of smaller fragments without spin. Its barriers differed from our DFT code's by a mean 0.004 eV (0.6% of their mean size), and by at most 0.03."], "outcome": "The top is a saddle that was converged on DFT's forces, with a negative curvature along its mode. DFT relaxations from its two sides gave the structures before and after it. Those could stop at 0.05 eV/Å, so either may be a shelf and no true minimum. The saddle's mode hardly changes the reacting I–H distance, so it's mainly another motion, such as a turn, a slide or an approach to the slab.", "top_above_the_reactants_eV": {"rev-vdW-DF2": 0.02, "r²SCAN+rVV10": 0.01, "optB88-vdW": 0.03, "RPBE": 0.04, "range": "0.03 eV, of values near zero (0.02 eV without RPBE)"}, "top_above_the_free_molecule_eV": {"rev-vdW-DF2": -0.89, "r²SCAN+rVV10": -0.99, "optB88-vdW": -0.86, "RPBE": -0.27, "range": "0.72 eV, 96% of their mean size (0.13 eV without RPBE)", "signs": "agree"}, "reaction_energy_eV": {"rev-vdW-DF2": -2.44, "r²SCAN+rVV10": -2.66, "optB88-vdW": -2.44, "RPBE": -2.37, "range": "0.29 eV, 12% of their mean size (0.22 eV without RPBE)", "signs": "agree"}, "rates": {"about": "By transition-state theory, at kT/h over the highest in free energy of the top and the two sides, with no tunnelling, diffusion or count of equivalent paths. Where two fragments meet, a constant is per site, and is to be multiplied by both coverages. The adsorbate's atoms vibrate harmonically on a rigid slab, with imaginary modes and those under 50 cm⁻¹ raised to that, which understates the entropy of what is loosely bound.", "°C": [200, 300, 400], "forward": {"rev-vdW-DF2_zero_point_change_to_the_top_eV": -0.02, "rev-vdW-DF2_prefactor_over_the_top_at_300_°C_per_s": "2.2e+12", "log10_rate_constant_per_s": {"rev-vdW-DF2": [12.3, 12.4, 12.4], "r²SCAN+rVV10": [12.4, 12.4, 12.4], "optB88-vdW": [12.3, 12.3, 12.3], "RPBE": [12.1, 12.1, 12.2], "range": [0.3, 0.3, 0.2], "range_without_RPBE": [0.1, 0.1, 0.1]}}, "backward": {"rev-vdW-DF2_zero_point_change_to_the_top_eV": -0.05, "rev-vdW-DF2_prefactor_over_the_top_at_300_°C_per_s": "6.4e+12", "log10_rate_constant_per_s": {"rev-vdW-DF2": [-13.0, -8.4, -5.2], "r²SCAN+rVV10": [-15.2, -10.3, -6.8], "optB88-vdW": [-13.0, -8.4, -5.2], "RPBE": [-12.5, -8.0, -4.9], "range": [2.7, 2.3, 1.9], "range_without_RPBE": [2.2, 1.9, 1.6]}}, "from_the_gas": {"about": "Of an ideal gas that is trapped at every collision, and then either leaves or takes this step, on 15 sites a nm².", "collisions_per_site_and_s_at_10_Pa": [7100.0, 6500.0, 6000.0], "log10_chance_per_collision": {"rev-vdW-DF2": [0.0, 0.0, 0.0], "r²SCAN+rVV10": [0.0, 0.0, 0.0], "optB88-vdW": [0.0, 0.0, 0.0], "RPBE": [-0.3, -0.6, -0.8], "range": [0.3, 0.6, 0.8], "range_without_RPBE": [0.0, 0.0, 0.0]}}}, "in_rev-vdW-DF2": {"apart": {"HI*": "I to 2 Mo", "H*": "H to 3 Mo", "I*": "I to 3 Mo"}, "along_the_path": {"before": {"eV_against_the_top_on_the_structures_mesh": -0.01, "parting_I1–H2_Å": 1.73, "bonded": "I to 2 Mo"}, "top": {"eV_against_the_top_on_the_structures_mesh": 0.0, "parting_I1–H2_Å": 1.74, "bonded": "I to 2 Mo"}, "after": {"eV_against_the_top_on_the_structures_mesh": -2.41, "parting_I1–H2_Å": 3.2, "bonded": "I to 3 Mo; H to 3 Mo"}}, "at_the_top": {"bonds_to_the_slab_Å": {"I1–Mo(s)": [2.79, 2.81]}, "own_bonds_Å": {"I1–H2": 1.74}, "bader_charge_e": -0.1, "bader_charges_e": {"I1": 0.01, "H2": -0.11}, "work_function_eV": {"clean": 4.84, "with_it": 4.38}, "d_band_centre_of_the_bonded_atoms_when_clean_eV": -0.21, "largest_move_of_a_slab_atom_Å": 0.08, "wavenumbers_cm-1": "69i 67 97 215 350 1445", "structure_Å": "I1 0.00 0.00 2.45; H2 0.03 1.69 2.87; Mo(s) -1.45 -0.01 0.04; Mo(s) 1.40 -0.09 0.04"}}, "notes": ["No barrier was sought between the gas and its adsorbed state."], "run_times": ["a search for a fragment's poses with the learned potential PET-MAD (66 atoms): 102 s on 16 vCPUs (AMD EPYC).", "a search for a step's saddles with the learned potential PET-MAD (66 atoms): 617 s on 16 vCPUs (AMD EPYC).", "rev-vdW-DF2 search for a saddle and its ends in our DFT code, with the learned potential PET-MAD choosing the steps, 2 runs (66 atoms): 461 to 3,974 s each on 16 vCPUs (AMD EPYC).", "rev-vdW-DF2 relaxation of a slab in our DFT code (64 atoms): 29 s on 16 vCPUs (AMD EPYC).", "rev-vdW-DF2 single point on a slab in our DFT code, with a search for lower electronic states, 3 runs (64 to 66 atoms): 20 to 424 s each on 16 vCPUs (AMD EPYC).", "r²SCAN+rVV10 single point on a slab in our DFT code, with a search for lower electronic states, 2 runs (64 to 66 atoms): 166 to 202 s each on 16 vCPUs (AMD EPYC).", "optB88-vdW single point on a slab in our DFT code, with a search for lower electronic states, 2 runs (64 to 66 atoms): 41 to 71 s each on 16 vCPUs (AMD EPYC).", "RPBE single point on a slab in our DFT code, with a search for lower electronic states, 2 runs (64 to 66 atoms): 45 to 56 s each on 16 vCPUs (AMD EPYC).", "searches for saddles and their ends with a learned potential, and not DFT (66 atoms): 17 s on one shared H100.", "rev-vdW-DF2 force constants of an adsorbate by finite differences in our DFT code (66 atoms): 296 s on 16 vCPUs (AMD EPYC)."]}